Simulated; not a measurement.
{"material": "amorphous SiO₂/largely crystalline HfO₂ with an oxide layer of 50% B and 50% Sc, at 10.9×10¹⁴ cations/cm²", "family": "thinner and thicker dipole layers between amorphous silica and largely crystalline hafnia", "design": {"dopant": "Sc", "codopant": "B", "share": 50, "cations": 12}, "added_cations_1e14_per_cm2": {"B": 5.44, "Sc": 5.44}, "method": "Learned potentials made this structure. NEP89 quenched the two films, and PET-MAD relaxed them, and then, with every mass set to 25 u, melted the middle of the stack at 5000 K, held it at 3200 K for 4.5 ps, cooled it to 1400 K in 9 ps and then to 100 K, and relaxed it. r²SCAN at 500 eV (PAW, Γ point, dipole correction) then relaxed it for up to 12 steps, towards 0.12 eV/Å. Atoms tagged 0 stayed where the potentials put them, and those tagged 2 moved as one body. The undoped stacks' and crystalline oxides' values were calculated beforehand in the DFT code, with the same PAW files. A threshold shift is the vacuum step of a blank, which is the same stack with a layer of HfO₂, less this stack's. The blank's layer has as many cations as this one. What HSE06 adds to the blank is taken from a blank with eight. No cell was tested for whether bonds still join the silica to the hafnia.", "check_against_measurements": "At this dose the method failed its check. With La, Al and Y, mean shifts from the blank were 0.37 V off, where predicting no shift gives 0.29, though the three came out in the measured order. From the stack with no layer, which wasn't the check's zero, they were 0.20 V off. The measured values were interpolated or scaled from other doses, and the other elements and quantities are unchecked at this one. No measured shift was compared for B. Measured with Sc alone, in other stacks: −0.05 V for a whole film of its oxide, with fixed charge taken out (Adachi et al., ECS Transactions 11(4), 157, 2007).", "limits": "There is no silicon channel, gate metal or fixed charge, and the layer was put at the interface by hand. The potentials have no explicit long-range electrostatics. PET-MAD's energies favour large dipoles more than r²SCAN's do, so it probably exaggerates differences between layers. The slab's free faces can set its gap. The melt's height is fixed by an assumed volume for each oxide, which the added thickness mostly repeats.", "note": "This is one small glass. Its step scatters from glass to glass by 0.6 to 1.2 V, depending on the layer, so only the mean of many is a prediction. A state's shares are as the DFT code divides it among the atoms, and another division would give other shares.", "zero_of_the_shifts": "The blank only adds HfO₂ to HfO₂, which should shift nothing, yet its vacuum step lies 0.41 ± 0.05 V from that of the stack with no layer, for an unknown cause. So the zero of these shifts is unsure by about that much, and those from the blank were mostly more negative than the measured ones. This layer's mean shift is negative from the blank and positive from the stack with no layer, so the calculation doesn't show which way it moves a threshold.", "threshold_shift_of_all_cells_V": {"mean": -0.246, "standard_error": 0.081, "cells": 127, "mean_from_the_stack_with_no_layer": 0.161}, "r2SCAN": {"vacuum_step_hafnia_less_silica_eV": -1.91, "slab_gap_eV": 3.981, "highest_filled_state_shares": {"O": 0.92, "Si": 0.0, "Hf": 0.01, "Sc": 0.05, "B": 0.02}, "lowest_empty_state_shares": {"O": 0.4, "Si": 0.0, "Hf": 0.59, "Sc": 0.01, "B": 0.0}, "threshold_shift_V": -0.341, "largest_force_left_eV_per_angstrom": 0.074, "dopants": {"B": {"effective_coordination_number": 3.12, "oxygen_bond_angstrom": 1.392, "share_of_its_oxygens_on_Si": 0.16, "share_of_its_oxygens_on_Hf": 0.47}, "Sc": {"effective_coordination_number": 4.95, "oxygen_bond_angstrom": 2.091, "share_of_its_oxygens_on_Si": 0.17, "share_of_its_oxygens_on_Hf": 0.52}}, "Si_O_Si_bridges": 45, "oxygens_on_one_Si": 6, "O_O_bonds": 0}, "structure_from_the_learned_potentials": {"cell_angstrom": [10.5, 10.5, 30.0], "elements": "O O O O O Si Si Si Si O Si Si O O O O O O O O Si Si O O Si Si O O O O Si O O Si Si O O Si O O Si Si Si Si O Si O O O O O O Si Si O O O Si O O O O O Si O O O O O Si O O Hf O Hf Hf Hf Hf O O O O O O O O O O O Hf O O O O O O O O O O O O O O Hf Hf Hf O O O O O Hf Hf Hf O O O O O Hf Hf Hf Hf Hf Hf O Hf O Hf Hf O O O O O Hf Hf O O Hf O O O Sc Sc B O B B O O O O B O O O B O O O O Sc O B O O Sc Sc Sc O O O", "tags": "011010011110010011100101011000111100001111111011100001110000000000111001221111211121211221222121121212211212212121211212122122221122111121222112111111111111111111111111111111", "positions_angstrom": [[1.5, 6.109, 8.754], [0.204, 2.095, 11.604], [1.091, 10.128, 11.728], [9.453, 1.032, 5.427], [10.435, 7.847, 12.289], [4.208, 8.184, 6.432], [9.647, 2.476, 6.222], [9.516, 6.593, 11.849], [1.142, 8.556, 11.485], [3.915, 9.369, 10.72], [7.432, 4.105, 9.717], [3.072, 6.487, 8.621], [7.533, 4.379, 8.124], [9.946, 5.318, 12.779], [8.498, 3.562, 5.809], [2.8, 2.696, 7.746], [2.18, 1.436, 10.021], [1.272, 5.582, 14.812], [5.36, 7.398, 11.821], [9.347, 2.106, 7.785], [7.524, 4.675, 6.537], [10.316, 5.113, 14.352], [7.769, 8.031, 7.866], [2.607, 1.427, 12.681], [6.704, 9.218, 7.896], [0.239, 7.03, 9.12], [7.975, 6.996, 12.127], [3.265, 4.152, 5.662], [8.193, 6.123, 6.153], [9.105, 8.671, 5.626], [1.562, 1.176, 11.512], [5.657, 2.75, 12.747], [9.175, 0.792, 9.928], [6.454, 2.032, 11.545], [9.963, 10.041, 5.939], [0.976, 9.902, 5.419], [5.645, 8.907, 6.711], [2.952, 1.328, 8.611], [5.769, 0.617, 11.204], [4.759, 9.729, 14.637], [6.553, 6.281, 11.821], [3.922, 7.813, 11.202], [9.239, 2.097, 10.939], [5.877, 3.934, 13.831], [9.756, 6.341, 10.233], [2.338, 2.895, 6.19], [8.014, 1.854, 11.987], [3.703, 6.683, 10.077], [6.843, 5.44, 10.451], [3.351, 7.867, 7.786], [0.69, 3.065, 6.058], [9.98, 10.101, 7.561], [4.397, 5.188, 6.3], [5.048, 10.288, 10.033], [5.997, 9.181, 9.34], [6.159, 5.305, 13.036], [5.934, 4.643, 6.097], [2.359, 10.478, 6.034], [3.961, 5.355, 7.869], [3.424, 9.337, 5.612], [2.252, 0.192, 7.666], [2.692, 1.472, 5.44], [4.458, 0.77, 8.875], [8.807, 7.499, 6.759], [10.143, 7.243, 7.622], [4.354, 6.725, 5.685], [0.886, 8.319, 9.883], [8.887, 3.54, 10.236], [6.404, 2.913, 10.161], [9.003, 0.622, 8.342], [7.481, 0.161, 7.913], [2.525, 7.86, 12.059], [3.919, 5.034, 24.152], [5.069, 3.283, 24.577], [7.912, 8.386, 20.455], [5.456, 3.31, 19.032], [0.079, 6.814, 19.248], [2.212, 1.653, 17.014], [10.319, 3.293, 24.581], [1.585, 10.297, 20.955], [3.932, 6.944, 20.392], [1.665, 1.926, 18.965], [2.627, 3.29, 24.528], [9.223, 3.272, 20.737], [5.389, 5.034, 22.763], [6.792, 5.06, 18.837], [9.207, 6.77, 20.764], [5.388, 8.536, 22.76], [10.315, 10.292, 24.576], [5.214, 10.308, 18.596], [7.874, 10.29, 24.526], [7.916, 8.54, 22.569], [5.39, 1.537, 22.758], [3.804, 8.789, 18.27], [2.624, 10.287, 24.523], [8.059, 6.81, 17.028], [1.526, 5.116, 18.846], [2.668, 1.542, 22.568], [7.308, 10.273, 20.937], [2.666, 8.541, 22.564], [8.782, 3.298, 16.761], [5.066, 10.286, 24.573], [5.064, 6.784, 24.575], [9.153, 8.545, 18.899], [5.435, 6.654, 19.092], [1.254, 10.292, 23.05], [2.866, 1.406, 20.452], [7.917, 5.038, 22.571], [10.315, 6.789, 24.577], [6.592, 0.737, 14.827], [7.872, 6.793, 24.526], [6.479, 8.566, 18.958], [6.508, 3.286, 23.051], [7.94, 1.643, 20.454], [1.258, 3.293, 23.052], [6.683, 6.729, 20.86], [4.257, 4.966, 18.907], [7.919, 1.542, 22.57], [6.461, 1.413, 19.07], [7.876, 3.29, 24.528], [2.852, 5.022, 20.405], [3.917, 8.535, 24.149], [9.167, 8.539, 24.154], [8.134, 5.023, 20.456], [6.504, 6.786, 23.052], [9.17, 5.039, 24.155], [2.623, 6.791, 24.519], [3.922, 1.536, 24.152], [1.457, 6.789, 20.885], [0.19, 3.338, 19.287], [6.505, 10.288, 23.051], [0.138, 8.541, 22.764], [1.425, 3.446, 20.928], [6.7, 3.32, 20.805], [3.951, 1.384, 18.21], [4.104, 10.239, 20.35], [9.171, 1.542, 24.155], [2.65, 8.621, 20.326], [0.14, 1.545, 22.764], [2.668, 5.036, 22.566], [1.252, 6.79, 23.048], [0.333, 0.298, 17.469], [3.962, 3.114, 20.499], [0.138, 5.04, 22.762], [3.252, 0.398, 14.237], [1.929, 5.607, 16.632], [9.372, 6.945, 16.315], [10.18, 3.53, 14.826], [9.614, 0.706, 17.886], [3.79, 7.811, 17.249], [9.189, 5.894, 15.28], [9.469, 1.497, 19.041], [9.501, 5.006, 18.946], [3.668, 1.972, 15.413], [3.783, 3.347, 15.539], [2.11, 10.452, 15.862], [4.509, 4.137, 14.709], [6.007, 9.939, 16.712], [5.772, 10.28, 15.319], [2.638, 7.556, 16.57], [4.885, 7.008, 17.174], [1.328, 8.388, 18.833], [0.562, 3.059, 17.021], [0.922, 8.909, 16.839], [7.097, 3.704, 14.86], [10.019, 3.288, 16.164], [6.086, 3.266, 17.131], [9.533, 8.373, 16.005], [7.487, 4.855, 16.598], [7.93, 8.862, 17.229], [7.257, 1.931, 16.191], [3.0, 3.8, 16.565], [8.474, 0.414, 17.184], [0.122, 6.674, 17.123]]}, "structure_after_r2SCAN": {"cell_angstrom": [10.5, 10.5, 30.0], "elements": "O O O O O Si Si Si Si O Si Si O O O O O O O O Si Si O O Si Si O O O O Si O O Si Si O O Si O O Si Si Si Si O Si O O O O O O Si Si O O O Si O O O O O Si O O O O O Si O O Hf O Hf Hf Hf Hf O O O O O O O O O O O Hf O O O O O O O O O O O O O O Hf Hf Hf O O O O O Hf Hf Hf O O O O O Hf Hf Hf Hf Hf Hf O Hf O Hf Hf O O O O O Hf Hf O O Hf O O O Sc Sc B O B B O O O O B O O O B O O O O Sc O B O O Sc Sc Sc O O O", "tags": "011010011110010011100101011000111100001111111011100001110000000000111001221111211121211221222121121212211212212121211212122122221122111121222112111111111111111111111111111111", "positions_angstrom": [[1.5, 6.109, 8.754], [0.171, 2.141, 11.586], [1.067, 10.176, 11.723], [9.453, 1.032, 5.427], [10.377, 7.904, 12.253], [4.208, 8.184, 6.432], [9.647, 2.476, 6.222], [9.463, 6.65, 11.789], [1.104, 8.604, 11.468], [3.873, 9.408, 10.697], [7.401, 4.132, 9.709], [3.072, 6.487, 8.621], [7.533, 4.379, 8.124], [9.904, 5.343, 12.654], [8.498, 3.562, 5.809], [2.8, 2.696, 7.746], [2.142, 1.451, 9.99], [1.233, 5.546, 14.68], [5.34, 7.495, 11.766], [9.347, 2.106, 7.785], [7.524, 4.675, 6.537], [10.249, 5.163, 14.226], [7.769, 8.031, 7.866], [2.586, 1.524, 12.614], [6.704, 9.218, 7.896], [0.247, 7.048, 9.106], [7.92, 7.023, 12.094], [3.265, 4.152, 5.662], [8.193, 6.123, 6.153], [9.105, 8.671, 5.626], [1.523, 1.228, 11.475], [5.597, 2.759, 12.704], [9.159, 0.812, 9.928], [6.431, 2.045, 11.527], [9.963, 10.041, 5.939], [0.976, 9.902, 5.419], [5.645, 8.907, 6.711], [2.952, 1.328, 8.611], [5.778, 0.613, 11.189], [4.863, 9.856, 14.475], [6.493, 6.343, 11.742], [3.874, 7.857, 11.187], [9.206, 2.128, 10.926], [5.772, 4.0, 13.726], [9.714, 6.4, 10.187], [2.338, 2.895, 6.19], [7.987, 1.883, 11.975], [3.664, 6.704, 10.089], [6.801, 5.494, 10.381], [3.351, 7.867, 7.786], [0.69, 3.065, 6.058], [9.98, 10.101, 7.561], [4.397, 5.188, 6.3], [5.044, 10.288, 10.024], [5.986, 9.174, 9.337], [6.003, 5.349, 12.896], [5.934, 4.643, 6.097], [2.359, 10.478, 6.034], [3.961, 5.355, 7.869], [3.424, 9.337, 5.612], [2.252, 0.192, 7.666], [2.692, 1.472, 5.44], [4.458, 0.77, 8.875], [8.807, 7.499, 6.759], [10.143, 7.243, 7.622], [4.354, 6.725, 5.685], [0.888, 8.344, 9.866], [8.853, 3.575, 10.236], [6.377, 2.936, 10.15], [9.003, 0.622, 8.342], [7.481, 0.161, 7.913], [2.487, 7.918, 12.061], [3.928, 5.232, 23.929], [5.078, 3.481, 24.354], [7.97, 8.596, 20.238], [5.479, 3.639, 18.865], [0.098, 7.013, 19.03], [2.122, 1.69, 16.823], [10.328, 3.49, 24.358], [1.598, 10.464, 20.721], [3.96, 7.1, 20.336], [1.673, 2.15, 18.766], [2.636, 3.488, 24.304], [9.195, 3.455, 20.51], [5.398, 5.232, 22.54], [6.793, 5.297, 18.645], [9.231, 6.978, 20.566], [5.397, 8.734, 22.537], [10.324, 10.489, 24.353], [5.277, 10.445, 18.46], [7.882, 10.488, 24.303], [7.924, 8.738, 22.346], [5.399, 1.735, 22.535], [4.026, 8.64, 18.176], [2.633, 10.485, 24.3], [8.118, 6.989, 16.882], [1.539, 5.284, 18.614], [2.677, 1.74, 22.345], [7.234, 10.478, 20.682], [2.675, 8.739, 22.341], [8.633, 3.516, 16.719], [5.075, 10.484, 24.35], [5.073, 6.982, 24.352], [9.239, 8.755, 18.704], [5.404, 6.944, 18.936], [1.263, 10.49, 22.827], [2.877, 1.522, 20.196], [7.926, 5.236, 22.348], [10.324, 6.986, 24.354], [6.64, 0.953, 14.707], [7.881, 6.991, 24.303], [6.587, 8.744, 18.73], [6.516, 3.484, 22.828], [7.915, 1.842, 20.222], [1.266, 3.491, 22.829], [6.707, 6.956, 20.642], [4.244, 5.245, 18.719], [7.928, 1.74, 22.347], [6.432, 1.658, 18.789], [7.885, 3.488, 24.305], [2.831, 5.206, 20.191], [3.926, 8.733, 23.926], [9.176, 8.737, 23.931], [8.155, 5.24, 20.242], [6.512, 6.984, 22.829], [9.179, 5.236, 23.932], [2.632, 6.989, 24.296], [3.931, 1.734, 23.929], [1.455, 6.962, 20.663], [0.178, 3.511, 19.084], [6.514, 10.485, 22.828], [0.147, 8.739, 22.541], [1.41, 3.666, 20.723], [6.703, 3.53, 20.607], [3.756, 1.169, 17.99], [4.148, 10.346, 20.189], [9.18, 1.739, 23.932], [2.697, 8.754, 20.129], [0.149, 1.743, 22.541], [2.677, 5.234, 22.343], [1.261, 6.988, 22.825], [0.376, 0.388, 17.327], [3.944, 3.264, 20.201], [0.147, 5.238, 22.539], [3.274, 0.419, 14.077], [1.952, 5.69, 16.46], [9.395, 7.095, 16.125], [9.974, 3.617, 14.727], [9.659, 0.815, 17.749], [3.95, 7.795, 16.999], [9.177, 6.058, 15.104], [9.502, 1.592, 18.91], [9.534, 5.217, 18.776], [3.634, 1.997, 15.272], [3.696, 3.37, 15.398], [2.083, 10.466, 15.636], [4.381, 4.192, 14.569], [6.047, 10.147, 16.561], [5.834, 10.467, 15.16], [2.762, 7.612, 16.367], [5.074, 7.037, 16.872], [1.432, 8.534, 18.593], [0.413, 3.127, 16.876], [0.979, 8.987, 16.594], [7.001, 3.874, 14.758], [9.847, 3.416, 16.074], [5.924, 3.493, 16.961], [9.568, 8.523, 15.792], [7.344, 5.1, 16.409], [7.985, 9.03, 17.005], [7.167, 2.081, 16.187], [2.898, 3.798, 16.431], [8.525, 0.576, 17.021], [0.165, 6.832, 16.912]]}, "run_times": ["melt and quench of 2 cells with the learned potential PET-MAD, 64 runs (174 atoms): 3,039 to 5,379 s each on 4 vCPUs (AMD EPYC).", "r²SCAN relaxation, 127 runs (174 atoms): 98 to 826 s each on 16 vCPUs (AMD EPYC, Intel Xeon).", "HSE06 single point, 4 runs (174 atoms): 584 to 919 s each on 16 vCPUs (AMD EPYC, Intel Xeon)."]}